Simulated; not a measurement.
{"material": "amorphous SiO₂/largely crystalline HfO₂ with an oxide layer of 50% Dy and 50% Sm", "family": "dipole layers between amorphous silica and largely crystalline hafnia", "design": {"dopant": "Dy", "codopant": "Sm", "share": 50}, "added_cations_1e14_per_cm2": {"Dy": 3.63, "Sm": 3.63}, "method": "Learned potentials made this structure. NEP89 quenched the two films, and PET-MAD relaxed them, and then, with every mass set to 25 u, melted the middle of the stack at 5000 K, held it at 3200 K for 4.5 ps, cooled it to 1400 K in 9 ps and then to 100 K, and relaxed it. r²SCAN in our DFT code at 500 eV (PAW, Γ point, dipole correction) then relaxed it for up to 12 steps, towards 0.12 eV/Å. Atoms tagged 0 stayed where the potentials put them, and those tagged 2 moved as one body. The undoped stacks' and crystalline oxides' values were calculated beforehand in our DFT code, with the same PAW files. A threshold shift is the vacuum step of a blank, which is the same stack with a layer of HfO₂, less this stack's. The learned potential is poor for open 4f shells, so it melted Y in place of Dy, and only the DFT relaxation tells the two apart. There Dy is trivalent, with its 4f electrons held in the core, so their levels are left out of the gap. The learned potential is poor for open 4f shells, so it melted Y in place of Sm, and only the DFT relaxation tells the two apart. There Sm is trivalent, with its 4f electrons held in the core, so their levels are left out of the gap.", "check_against_measurements": "This method missed its check: for six elements, differences between mean shifts were 0.32 V off, where 0.25 was allowed and predicting no change gives 0.44. That supports a large change's direction, and not its size. The other quantities are unchecked. Measured with Dy alone, in other stacks: about −0.25 V from a 1 nm cap, of which an unknown share reached the interface (Van Elshocht et al., Journal of Vacuum Science and Technology B 27, 209, 2009). No measured shift was compared for Sm.", "limits": "There is no silicon channel, gate metal or fixed charge, and the layer was put at the interface by hand. The potentials have no explicit long-range electrostatics. PET-MAD's energies favour large dipoles more than r²SCAN's do, so it probably exaggerates differences between layers. The slab's free faces can set its gap. The melt's height is fixed by an assumed volume for each oxide, which the added thickness mostly repeats.", "note": "This is one small glass. Its step scatters from glass to glass by 0.6 to 1.2 V, depending on the layer, so only the mean of many is a prediction. A state's shares are as our DFT code divides it among the atoms, and another division would give other shares.", "caution": "Some of these results are doubtful; see the notes after them.", "zero_of_the_shifts": "The blank only adds HfO₂ to HfO₂, which should shift nothing, yet its vacuum step lies 0.26 ± 0.05 V from that of the stack with no layer, for an unknown cause. So the zero of these shifts is unsure by about that much, and those from the blank were mostly more negative than the measured ones.", "threshold_shift_of_all_cells_V": {"mean": -0.524, "standard_error": 0.077, "cells": 128, "mean_from_the_stack_with_no_layer": -0.259}, "r2SCAN": {"vacuum_step_hafnia_less_silica_eV": -1.075, "slab_gap_eV": 4.061, "highest_filled_state_shares": {"O": 0.96, "Si": 0.0, "Hf": 0.04, "Sm": 0.0, "Dy": 0.0}, "lowest_empty_state_shares": {"O": 0.54, "Si": 0.02, "Hf": 0.16, "Sm": 0.22, "Dy": 0.06}, "threshold_shift_V": -0.924, "largest_force_left_eV_per_angstrom": 0.104, "dopants": {"Dy": {"effective_coordination_number": 5.16, "oxygen_bond_angstrom": 2.232, "share_of_its_oxygens_on_Si": 0.33, "share_of_its_oxygens_on_Hf": 0.67}, "Sm": {"effective_coordination_number": 5.33, "oxygen_bond_angstrom": 2.333, "share_of_its_oxygens_on_Si": 0.28, "share_of_its_oxygens_on_Hf": 0.78}}, "Si_O_Si_bridges": 43, "oxygens_on_one_Si": 10, "O_O_bonds": 0}, "HSE06_on_that_structure": {"vacuum_step_hafnia_less_silica_eV": -1.156, "slab_gap_eV": 5.061}, "structure_from_the_learned_potentials": {"cell_angstrom": [10.5, 10.5, 29.0], "elements": "O O O O Si O O Si O O O Si O O Si O O Si O O O O O O O O O O Si O Si O Si O O Si O Si O O O O Si O Si O O Si O O Si Si Si O O Si O O O O O Si Si O Si Si O Si Si Si O O O O O O O O O O O Hf Hf O Hf Hf O O O O O O O O O O O O O Hf O Hf O Hf O O O Hf O O O O Hf O O O O O Hf O Hf O Hf Hf Hf Hf Hf Hf Hf Hf O O O Hf Hf O O Hf O O O Hf O Hf O O O Sm Dy O O Sm Dy Dy O O O Sm Dy Sm O O O O", "tags": "10111101010011110011001101001001100010001001010101010111000000010100100111211111222121211122212122222212121112221111221211211111212212222222111211111111111111111111", "positions_angstrom": [[1.022, 1.912, 9.77], [8.316, 8.392, 5.331], [5.022, 3.606, 11.57], [0.291, 0.806, 15.689], [0.388, 10.389, 14.358], [8.958, 5.881, 12.435], [6.318, 6.711, 5.152], [1.599, 2.33, 12.901], [1.421, 1.264, 5.406], [4.731, 1.51, 10.101], [6.534, 1.057, 5.831], [5.37, 5.598, 5.844], [3.679, 9.654, 10.115], [4.376, 5.405, 9.663], [7.412, 9.234, 10.983], [0.299, 2.928, 12.103], [9.181, 1.003, 5.472], [1.27, 0.757, 8.703], [6.136, 9.732, 10.184], [4.806, 1.094, 12.761], [0.269, 9.429, 5.607], [5.67, 9.144, 5.639], [7.307, 7.723, 11.657], [3.074, 7.524, 8.719], [2.613, 5.385, 7.447], [2.776, 2.308, 11.801], [7.86, 4.992, 8.008], [8.038, 2.604, 7.189], [5.21, 5.142, 11.075], [3.978, 0.631, 5.607], [2.709, 4.539, 6.063], [9.123, 6.242, 9.956], [2.458, 8.643, 9.757], [3.137, 3.019, 6.36], [5.168, 0.045, 7.904], [8.206, 8.943, 8.231], [1.315, 9.723, 9.256], [0.126, 0.5, 5.99], [1.202, 4.577, 5.471], [2.591, 0.856, 7.776], [7.95, 0.266, 16.793], [9.595, 8.329, 7.653], [6.825, 8.054, 5.914], [6.826, 5.287, 10.721], [2.78, 1.459, 6.275], [1.334, 4.588, 10.369], [8.992, 4.563, 5.669], [7.993, 6.259, 11.209], [10.44, 6.802, 5.678], [1.271, 0.714, 13.211], [10.389, 5.257, 6.151], [7.889, 10.368, 13.735], [3.793, 6.082, 8.288], [7.783, 10.3, 12.11], [9.501, 3.644, 9.795], [4.392, 2.118, 11.592], [3.939, 5.173, 5.175], [8.042, 10.459, 7.666], [7.034, 8.044, 7.542], [0.086, 0.824, 7.602], [4.993, 6.322, 7.245], [9.786, 8.22, 6.037], [7.77, 4.099, 6.659], [8.496, 8.997, 9.813], [9.235, 4.966, 8.878], [4.9, 0.02, 9.507], [6.305, 4.276, 6.0], [5.329, 0.082, 6.281], [0.459, 3.261, 10.477], [7.97, 1.132, 6.554], [10.423, 5.112, 7.786], [1.864, 7.933, 11.062], [2.066, 2.967, 14.299], [9.094, 5.627, 16.974], [5.777, 7.067, 23.794], [9.644, 1.973, 18.054], [4.701, 3.47, 20.12], [6.698, 9.426, 14.362], [4.253, 0.255, 20.235], [0.107, 6.508, 19.3], [8.539, 1.815, 22.031], [1.819, 8.812, 23.42], [4.406, 0.063, 22.321], [9.443, 9.8, 13.962], [9.653, 3.565, 22.32], [5.556, 5.173, 19.682], [5.818, 5.31, 21.838], [1.947, 0.854, 18.69], [4.995, 7.076, 20.043], [7.467, 5.154, 19.023], [8.219, 7.061, 23.846], [2.967, 0.063, 23.844], [3.29, 5.314, 22.032], [1.893, 7.74, 16.915], [0.526, 7.065, 23.792], [9.89, 3.603, 20.127], [5.777, 3.563, 23.795], [0.569, 8.811, 21.835], [2.967, 3.563, 23.848], [1.819, 5.313, 23.42], [8.218, 0.062, 23.844], [7.071, 8.812, 23.421], [7.243, 5.936, 15.057], [1.819, 1.811, 23.42], [0.007, 9.334, 17.779], [0.567, 5.314, 21.834], [9.64, 0.205, 20.125], [10.332, 7.339, 17.498], [4.042, 9.021, 18.071], [3.29, 1.814, 22.031], [8.541, 8.812, 22.031], [8.539, 5.314, 22.03], [1.88, 7.13, 14.799], [6.745, 9.642, 18.878], [3.107, 5.632, 19.139], [8.339, 7.95, 17.756], [8.218, 3.564, 23.848], [5.817, 1.805, 21.838], [1.731, 3.768, 16.141], [0.567, 1.804, 21.836], [7.166, 6.352, 17.035], [3.223, 2.976, 17.202], [7.07, 1.811, 23.422], [5.151, 9.078, 19.731], [8.975, 1.882, 16.003], [1.376, 4.996, 19.75], [0.415, 1.77, 19.68], [9.082, 4.044, 18.248], [4.404, 3.564, 22.324], [3.661, 1.94, 19.145], [2.967, 7.062, 23.845], [5.818, 8.811, 21.837], [5.414, 5.168, 17.554], [9.656, 0.064, 22.319], [7.07, 5.313, 23.422], [3.29, 8.813, 22.031], [0.527, 3.565, 23.79], [4.405, 7.065, 22.321], [5.777, 0.064, 23.793], [0.526, 0.063, 23.792], [1.044, 5.925, 13.493], [8.717, 9.952, 18.427], [1.499, 9.247, 14.665], [9.656, 7.064, 22.319], [3.895, 0.081, 15.68], [2.049, 3.062, 19.95], [5.232, 1.498, 17.865], [3.504, 10.106, 13.683], [3.765, 6.816, 17.471], [5.721, 7.653, 16.436], [3.728, 7.925, 14.227], [5.788, 9.926, 16.637], [5.819, 7.272, 13.944], [9.426, 5.434, 14.583], [10.41, 7.129, 15.449], [0.699, 4.291, 17.896], [10.165, 3.531, 15.526], [5.392, 3.103, 16.59], [0.641, 6.257, 11.429], [2.095, 9.958, 17.0], [2.664, 5.498, 15.833], [7.931, 1.379, 14.337], [4.972, 6.137, 12.307], [7.656, 3.254, 16.853]]}, "structure_after_r2SCAN": {"cell_angstrom": [10.5, 10.5, 29.0], "elements": "O O O O Si O O Si O O O Si O O Si O O Si O O O O O O O O O O Si O Si O Si O O Si O Si O O O O Si O Si O O Si O O Si Si Si O O Si O O O O O Si Si O Si Si O Si Si Si O O O O O O O O O O O Hf Hf O Hf Hf O O O O O O O O O O O O O Hf O Hf O Hf O O O Hf O O O O Hf O O O O O Hf O Hf O Hf Hf Hf Hf Hf Hf Hf Hf O O O Hf Hf O O Hf O O O Hf O Hf O O O Sm Dy O O Sm Dy Dy O O O Sm Dy Sm O O O O", "tags": "10111101010011110011001101001001100010001001010101010111000000010100100111211111222121211122212122222212121112221111221211211111212212222222111211111111111111111111", "positions_angstrom": [[1.043, 1.949, 9.723], [8.316, 8.392, 5.331], [5.039, 3.611, 11.555], [0.334, 0.659, 15.498], [0.409, 10.266, 14.156], [8.991, 5.868, 12.357], [6.318, 6.711, 5.152], [1.666, 2.235, 12.788], [1.421, 1.264, 5.406], [4.88, 1.513, 10.057], [6.534, 1.057, 5.831], [5.37, 5.598, 5.844], [3.665, 9.728, 10.148], [4.382, 5.376, 9.633], [7.41, 9.209, 10.934], [0.38, 2.916, 12.045], [9.181, 1.003, 5.472], [1.27, 0.757, 8.703], [6.105, 9.587, 10.117], [4.992, 1.089, 12.688], [0.269, 9.429, 5.607], [5.67, 9.144, 5.639], [7.329, 7.71, 11.626], [3.096, 7.537, 8.748], [2.613, 5.385, 7.447], [2.868, 2.138, 11.713], [7.86, 4.992, 8.008], [8.038, 2.604, 7.189], [5.224, 5.134, 11.031], [3.978, 0.631, 5.607], [2.709, 4.539, 6.063], [9.124, 6.269, 9.905], [2.479, 8.67, 9.776], [3.137, 3.019, 6.36], [5.168, 0.045, 7.904], [8.206, 8.943, 8.231], [1.322, 9.726, 9.265], [0.126, 0.5, 5.99], [1.202, 4.577, 5.471], [2.591, 0.856, 7.776], [8.104, 0.159, 16.715], [9.595, 8.329, 7.653], [6.825, 8.054, 5.914], [6.843, 5.273, 10.677], [2.78, 1.459, 6.275], [1.35, 4.616, 10.305], [8.992, 4.563, 5.669], [8.005, 6.252, 11.161], [10.44, 6.802, 5.678], [1.256, 0.634, 13.024], [10.389, 5.257, 6.151], [7.908, 10.316, 13.603], [3.793, 6.082, 8.288], [7.745, 10.352, 11.985], [9.499, 3.657, 9.807], [4.504, 2.093, 11.548], [3.939, 5.173, 5.175], [8.042, 10.459, 7.666], [7.034, 8.044, 7.542], [0.086, 0.824, 7.602], [4.993, 6.322, 7.245], [9.786, 8.22, 6.037], [7.77, 4.099, 6.659], [8.525, 8.996, 9.801], [9.235, 4.966, 8.878], [4.93, 0.009, 9.496], [6.305, 4.276, 6.0], [5.329, 0.082, 6.281], [0.482, 3.287, 10.435], [7.97, 1.132, 6.554], [10.423, 5.112, 7.786], [1.921, 7.977, 11.106], [2.172, 2.844, 14.173], [9.15, 5.505, 16.788], [5.864, 6.963, 23.589], [9.844, 1.979, 17.839], [4.761, 3.352, 19.938], [6.761, 9.316, 14.201], [4.335, 0.158, 20.027], [0.144, 6.419, 19.191], [8.627, 1.711, 21.826], [1.907, 8.708, 23.215], [4.493, -0.04, 22.116], [9.453, 9.715, 13.742], [9.741, 3.462, 22.116], [5.57, 5.059, 19.474], [5.905, 5.206, 21.633], [2.029, 0.72, 18.587], [5.048, 6.967, 19.848], [7.5, 5.047, 18.83], [8.306, 6.958, 23.641], [3.054, -0.041, 23.639], [3.378, 5.21, 21.827], [1.939, 7.577, 16.741], [0.614, 6.961, 23.587], [9.983, 3.517, 19.942], [5.864, 3.459, 23.59], [0.656, 8.708, 21.63], [3.055, 3.459, 23.643], [1.906, 5.209, 23.215], [8.306, -0.041, 23.639], [7.159, 8.708, 23.216], [7.283, 5.769, 14.903], [1.907, 1.707, 23.215], [0.058, 9.172, 17.616], [0.655, 5.21, 21.629], [9.704, 0.105, 19.925], [10.407, 7.179, 17.349], [4.111, 8.904, 17.851], [3.378, 1.71, 21.826], [8.629, 8.708, 21.826], [8.626, 5.21, 21.825], [1.935, 7.005, 14.651], [6.786, 9.502, 18.713], [3.218, 5.506, 18.931], [8.397, 7.78, 17.617], [8.305, 3.461, 23.642], [5.905, 1.701, 21.633], [1.797, 3.692, 15.991], [0.654, 1.7, 21.631], [7.224, 6.196, 16.885], [3.23, 2.829, 17.043], [7.157, 1.707, 23.217], [5.182, 8.957, 19.54], [9.068, 1.786, 15.888], [1.47, 4.917, 19.576], [0.498, 1.661, 19.502], [9.156, 3.968, 18.097], [4.492, 3.46, 22.119], [3.736, 1.847, 18.956], [3.055, 6.959, 23.64], [5.906, 8.707, 21.632], [5.462, 5.035, 17.346], [9.743, -0.04, 22.114], [7.158, 5.209, 23.217], [3.378, 8.709, 21.826], [0.614, 3.461, 23.585], [4.493, 6.961, 22.116], [5.865, -0.04, 23.588], [0.614, -0.04, 23.587], [1.099, 5.788, 13.346], [8.772, 9.735, 18.306], [1.498, 9.095, 14.408], [9.743, 6.96, 22.114], [3.942, 0.052, 15.407], [2.106, 2.987, 19.732], [5.293, 1.414, 17.656], [3.541, 9.984, 13.365], [3.853, 6.708, 17.252], [5.813, 7.512, 16.269], [3.799, 7.822, 14.2], [5.862, 9.854, 16.441], [5.897, 7.196, 13.895], [9.471, 5.296, 14.457], [10.462, 6.995, 15.286], [0.778, 4.352, 17.691], [10.258, 3.412, 15.358], [5.427, 2.99, 16.243], [0.647, 6.285, 11.36], [2.153, 9.872, 16.801], [2.791, 5.372, 15.641], [7.914, 1.286, 14.278], [4.982, 6.141, 12.237], [7.743, 3.152, 16.697]]}, "notes_on_the_results": {"known_limit": "Where our DFT code holds a lanthanide's 4f shell in the core, it uses pslibrary's PAW files with an added f projector. That projector was set by agreement with VASP, so a repeat in VASP isn't wholly independent. "}, "run_times": ["melt and quench of 2 cells with the learned potential PET-MAD, 64 runs (164 atoms): 3,714 to 6,602 s each on 4 vCPUs (AMD EPYC).", "r²SCAN relaxation in our DFT code, 128 runs (164 atoms): 125 to 1,239 s each on 16 vCPUs (AMD EPYC, Intel Xeon).", "HSE06 single point in our DFT code, 4 runs (164 atoms): 522 to 854 s each on 16 vCPUs (AMD EPYC, Intel Xeon)."]}